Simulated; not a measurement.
{"series": "In on the Hf site of amorphous HfO₂ in a stack of amorphous HfO₂ on amorphous In₃GaZn₂O₈, by its depth at interface 2, amorphous In₃GaZn₂O₈ over amorphous HfO₂", "what_changes": "its depth, and with it the local bonds and strain, and the potential of any built-in field, which in a glass is an accident of this small cell", "about": "These values are gathered from the members' own records, and the series may have further members that aren't given here. A pair of members is compared in the methods that have both. The methods disagree on it if two put it in opposite orders, each by more than any stated margin, and it's otherwise too close to tell if one is within that margin. Signs are counted likewise. A percentage is null where the mean size is within the margin. Agreement between methods doesn't show that they're right.", "quantities": [{"quantity": "the level +1/0, in eV over the valence edge of amorphous In₃GaZn₂O₈", "methods_and_checks": ["Plane-wave PAW DFT, with waves that fade out about a cutoff of 510 eV and end at 561, the one k-point (¼, ¼, ¼) and 0.01 eV of Gaussian smearing. The meta-GGA r²SCAN and the screened hybrid HSE06 each relaxed all the atoms, at a fixed lattice. Each cell is a periodic stack of 200 to 350 atoms or so, and a charge's images are corrected for in a model of layered dielectrics. Each charge has the lowest form that a search found near that site with the charge kept at the defect. Where a level lies outside the stack's gap, one of its charges is only metastable, and may lie several eV over a form that gives its carrier to the bands. A layer's band edges are calculated apart, in the same functional on a k-mesh, and lined up by the potential at its inner atoms. They are the bulk material's, and lack a thin layer's confinement, though a monolayer's are those of the lone sheet. A crystal's have r²SCAN's shift from spin–orbit coupling, which nothing else has, and a glass's lie in the tails of its bands. Against 10 measured levels of dangling bonds at Si and SiC under SiO₂, HSE06 was 0.58 eV off on average (28% of the gap). That failed our check, as it did no better between like cases than predicting no change. On Si its +1/0 levels were on average 0.31 eV too low (28%), and its 0/−1 levels 0.13 eV too high (12%). On SiC those of a C adatom over a second-layer C, which may not be the measured centre, were 2.01 eV too high (62%). Against 46 measured levels of main-group defects in bulk crystals, placed in the middle of such stacks' channels, HSE06 gave a value for 43, and was 0.13 eV off on average (7% of the gap). That missed our marks, but beat predicting no change between like cases. Against 24 measured levels of transition metals placed likewise, HSE06 was 0.18 eV off on average (13% of the gap). That passed our check. Against 9 measured levels in insulators, which are less surely assigned, HSE06 gave a value for 7, and was 0.54 eV off on average (8% of the insulator's calculated gap), mostly too low. That missed our marks, but beat predicting no change between like cases. Against 36 measured valence offsets at insulators, HSE06 was 0.73 eV off on average (36% of their size), mostly too low. That missed our marks, but beat predicting no change between like cases. HSE06's isotropic hyperfine couplings were a median of 22% from 9 measured ones. That missed our marks, but beat predicting no change between like cases."], "members": [{"member": "5.6 Å into the amorphous HfO₂ from interface 2, amorphous In₃GaZn₂O₈ over amorphous HfO₂ (at Hf153, which was bonded to six O)", "note": "In HSE06 these two charges are never the lowest together. In HSE06's charge +1 the stack's own anions have bonded to each other (O88–O202), which takes two holes. A level that makes such a bond may be the stack's own, and the search reaches it beside only some defects.", "HSE06": 1.52, "HISS": 1.87, "TASK": 0.42, "r²SCAN": 0.46}, {"member": "2.1 Å into the amorphous HfO₂ from interface 2, amorphous In₃GaZn₂O₈ over amorphous HfO₂ (at Hf145, which was bonded to seven O)", "note": "In HSE06 these two charges are never the lowest together. In HSE06's charge +1 the stack's own anions have bonded to each other (O67–O184), which takes two holes. A level that makes such a bond may be the stack's own, and the search reaches it beside only some defects.", "HSE06": 1.7, "HISS": 2.27, "TASK": 0.53, "r²SCAN": 0.51}, {"member": "1.2 Å into the amorphous HfO₂ from interface 2, amorphous In₃GaZn₂O₈ over amorphous HfO₂ (at Hf149, which was bonded to six O)", "note": "In HSE06 these two charges are never the lowest together. In charge −1 the atoms ended in different forms in HSE06 and r²SCAN, so part of their difference is one of structure. In HSE06's charge +1 the stack's own anions have bonded to each other (O183–O246), which takes two holes. A level that makes such a bond may be the stack's own, and the search reaches it beside only some defects.", "HSE06": 1.57, "HISS": 2.08, "TASK": 0.39, "r²SCAN": 0.44}, {"member": "0.7 Å into the amorphous HfO₂ from interface 2, amorphous In₃GaZn₂O₈ over amorphous HfO₂ (at Hf155, which was bonded to eight O)", "note": "In HSE06 these two charges are never the lowest together. In HSE06 these atoms have left their sites in the clean stack, by up to 2.3 Å: in charge +1, O189. The energies and levels of such a charge include that rearrangement. In charge 0 the atoms ended in different forms in HSE06 and r²SCAN, so part of their difference is one of structure. In HSE06's charge +1 the stack's own anions have bonded to each other (O186–O189), which takes two holes. A level that makes such a bond may be the stack's own, and the search reaches it beside only some defects.", "HSE06": 1.21, "HISS": 1.6, "TASK": 0.12, "r²SCAN": 0.02}], "agreement": {"margin": 0.05, "HISS against HSE06": {"on_each_member's_sign": {"agree": 4, "disagree": 0}, "on_each_pair's_order": {"agree": 5, "disagree": 0, "too_close_to_tell": 1}, "mean_difference": 0.455, "mean_absolute_difference_as_percent_of_the_mean_size": 30.3, "mean_absolute_difference_in_changes_between_members_as_percent_of_their_mean_size": 51.3}, "TASK against HSE06": {"on_each_member's_sign": {"agree": 4, "disagree": 0}, "on_each_pair's_order": {"agree": 5, "disagree": 0, "too_close_to_tell": 1}, "mean_difference": -1.14, "mean_absolute_difference_as_percent_of_the_mean_size": 75.7, "mean_absolute_difference_in_changes_between_members_as_percent_of_their_mean_size": 22.4}, "r²SCAN against HSE06": {"on_each_member's_sign": {"agree": 3, "disagree": 0, "too_close_to_tell": 1}, "on_each_pair's_order": {"agree": 4, "disagree": 0, "too_close_to_tell": 2}, "mean_difference": -1.14, "mean_absolute_difference_as_percent_of_the_mean_size": 76.2, "mean_absolute_difference_in_changes_between_members_as_percent_of_their_mean_size": 29.6}}}, {"quantity": "the level +1/−1, in eV over the valence edge of amorphous In₃GaZn₂O₈", "methods_and_checks": ["Plane-wave PAW DFT, with waves that fade out about a cutoff of 510 eV and end at 561, the one k-point (¼, ¼, ¼) and 0.01 eV of Gaussian smearing. The meta-GGA r²SCAN and the screened hybrid HSE06 each relaxed all the atoms, at a fixed lattice. Each cell is a periodic stack of 200 to 350 atoms or so, and a charge's images are corrected for in a model of layered dielectrics. Each charge has the lowest form that a search found near that site with the charge kept at the defect. Where a level lies outside the stack's gap, one of its charges is only metastable, and may lie several eV over a form that gives its carrier to the bands. A layer's band edges are calculated apart, in the same functional on a k-mesh, and lined up by the potential at its inner atoms. They are the bulk material's, and lack a thin layer's confinement, though a monolayer's are those of the lone sheet. A crystal's have r²SCAN's shift from spin–orbit coupling, which nothing else has, and a glass's lie in the tails of its bands. Against 10 measured levels of dangling bonds at Si and SiC under SiO₂, HSE06 was 0.58 eV off on average (28% of the gap). That failed our check, as it did no better between like cases than predicting no change. On Si its +1/0 levels were on average 0.31 eV too low (28%), and its 0/−1 levels 0.13 eV too high (12%). On SiC those of a C adatom over a second-layer C, which may not be the measured centre, were 2.01 eV too high (62%). Against 46 measured levels of main-group defects in bulk crystals, placed in the middle of such stacks' channels, HSE06 gave a value for 43, and was 0.13 eV off on average (7% of the gap). That missed our marks, but beat predicting no change between like cases. Against 24 measured levels of transition metals placed likewise, HSE06 was 0.18 eV off on average (13% of the gap). That passed our check. Against 9 measured levels in insulators, which are less surely assigned, HSE06 gave a value for 7, and was 0.54 eV off on average (8% of the insulator's calculated gap), mostly too low. That missed our marks, but beat predicting no change between like cases. Against 36 measured valence offsets at insulators, HSE06 was 0.73 eV off on average (36% of their size), mostly too low. That missed our marks, but beat predicting no change between like cases. HSE06's isotropic hyperfine couplings were a median of 22% from 9 measured ones. That missed our marks, but beat predicting no change between like cases."], "members": [{"member": "5.6 Å into the amorphous HfO₂ from interface 2, amorphous In₃GaZn₂O₈ over amorphous HfO₂ (at Hf153, which was bonded to six O)", "note": "In HSE06's charge +1 the stack's own anions have bonded to each other (O88–O202), which takes two holes. A level that makes such a bond may be the stack's own, and the search reaches it beside only some defects.", "HSE06": 1.32, "HISS": 1.75, "TASK": 0.29, "r²SCAN": 0.41}, {"member": "2.1 Å into the amorphous HfO₂ from interface 2, amorphous In₃GaZn₂O₈ over amorphous HfO₂ (at Hf145, which was bonded to seven O)", "note": "In HSE06's charge +1 the stack's own anions have bonded to each other (O67–O184), which takes two holes. A level that makes such a bond may be the stack's own, and the search reaches it beside only some defects.", "HSE06": 1.22, "HISS": 1.67, "TASK": 0.23, "r²SCAN": 0.3}, {"member": "1.2 Å into the amorphous HfO₂ from interface 2, amorphous In₃GaZn₂O₈ over amorphous HfO₂ (at Hf149, which was bonded to six O)", "note": "In charge −1 the atoms ended in different forms in HSE06 and r²SCAN, so part of their difference is one of structure. In HSE06's charge +1 the stack's own anions have bonded to each other (O183–O246), which takes two holes. A level that makes such a bond may be the stack's own, and the search reaches it beside only some defects.", "HSE06": 1.28, "HISS": 1.77, "TASK": 0.24, "r²SCAN": 0.33}, {"member": "0.7 Å into the amorphous HfO₂ from interface 2, amorphous In₃GaZn₂O₈ over amorphous HfO₂ (at Hf155, which was bonded to eight O)", "note": "In HSE06 these atoms have left their sites in the clean stack, by up to 2.3 Å: in charge +1, O189. The energies and levels of such a charge include that rearrangement. In charge 0 the atoms ended in different forms in HSE06 and r²SCAN, so part of their difference is one of structure. In HSE06's charge +1 the stack's own anions have bonded to each other (O186–O189), which takes two holes. A level that makes such a bond may be the stack's own, and the search reaches it beside only some defects.", "HSE06": 1.09, "HISS": 1.54, "TASK": -0.01, "r²SCAN": 0.14}], "agreement": {"margin": 0.05, "HISS against HSE06": {"on_each_member's_sign": {"agree": 4, "disagree": 0}, "on_each_pair's_order": {"agree": 5, "disagree": 0, "too_close_to_tell": 1}, "mean_difference": 0.455, "mean_absolute_difference_as_percent_of_the_mean_size": 37.1, "mean_absolute_difference_in_changes_between_members_as_percent_of_their_mean_size": 24.0}, "TASK against HSE06": {"on_each_member's_sign": {"agree": 3, "disagree": 0, "too_close_to_tell": 1}, "on_each_pair's_order": {"agree": 4, "disagree": 0, "too_close_to_tell": 2}, "mean_difference": -1.04, "mean_absolute_difference_as_percent_of_the_mean_size": 84.7, "mean_absolute_difference_in_changes_between_members_as_percent_of_their_mean_size": 45.3}, "r²SCAN against HSE06": {"on_each_member's_sign": {"agree": 4, "disagree": 0}, "on_each_pair's_order": {"agree": 4, "disagree": 0, "too_close_to_tell": 2}, "mean_difference": -0.932, "mean_absolute_difference_as_percent_of_the_mean_size": 76.0, "mean_absolute_difference_in_changes_between_members_as_percent_of_their_mean_size": 20.0}}}, {"quantity": "the level 0/−1, in eV over the valence edge of amorphous In₃GaZn₂O₈", "methods_and_checks": ["Plane-wave PAW DFT, with waves that fade out about a cutoff of 510 eV and end at 561, the one k-point (¼, ¼, ¼) and 0.01 eV of Gaussian smearing. The meta-GGA r²SCAN and the screened hybrid HSE06 each relaxed all the atoms, at a fixed lattice. Each cell is a periodic stack of 200 to 350 atoms or so, and a charge's images are corrected for in a model of layered dielectrics. Each charge has the lowest form that a search found near that site with the charge kept at the defect. Where a level lies outside the stack's gap, one of its charges is only metastable, and may lie several eV over a form that gives its carrier to the bands. A layer's band edges are calculated apart, in the same functional on a k-mesh, and lined up by the potential at its inner atoms. They are the bulk material's, and lack a thin layer's confinement, though a monolayer's are those of the lone sheet. A crystal's have r²SCAN's shift from spin–orbit coupling, which nothing else has, and a glass's lie in the tails of its bands. Against 10 measured levels of dangling bonds at Si and SiC under SiO₂, HSE06 was 0.58 eV off on average (28% of the gap). That failed our check, as it did no better between like cases than predicting no change. On Si its +1/0 levels were on average 0.31 eV too low (28%), and its 0/−1 levels 0.13 eV too high (12%). On SiC those of a C adatom over a second-layer C, which may not be the measured centre, were 2.01 eV too high (62%). Against 46 measured levels of main-group defects in bulk crystals, placed in the middle of such stacks' channels, HSE06 gave a value for 43, and was 0.13 eV off on average (7% of the gap). That missed our marks, but beat predicting no change between like cases. Against 24 measured levels of transition metals placed likewise, HSE06 was 0.18 eV off on average (13% of the gap). That passed our check. Against 9 measured levels in insulators, which are less surely assigned, HSE06 gave a value for 7, and was 0.54 eV off on average (8% of the insulator's calculated gap), mostly too low. That missed our marks, but beat predicting no change between like cases. Against 36 measured valence offsets at insulators, HSE06 was 0.73 eV off on average (36% of their size), mostly too low. That missed our marks, but beat predicting no change between like cases. HSE06's isotropic hyperfine couplings were a median of 22% from 9 measured ones. That missed our marks, but beat predicting no change between like cases."], "members": [{"member": "5.6 Å into the amorphous HfO₂ from interface 2, amorphous In₃GaZn₂O₈ over amorphous HfO₂ (at Hf153, which was bonded to six O)", "note": "In HSE06 these two charges are never the lowest together. In HSE06's charge +1 the stack's own anions have bonded to each other (O88–O202), which takes two holes. A level that makes such a bond may be the stack's own, and the search reaches it beside only some defects.", "HSE06": 1.12, "HISS": 1.63, "TASK": 0.15, "r²SCAN": 0.36}, {"member": "2.1 Å into the amorphous HfO₂ from interface 2, amorphous In₃GaZn₂O₈ over amorphous HfO₂ (at Hf145, which was bonded to seven O)", "note": "In HSE06 these two charges are never the lowest together. In HSE06's charge +1 the stack's own anions have bonded to each other (O67–O184), which takes two holes. A level that makes such a bond may be the stack's own, and the search reaches it beside only some defects.", "HSE06": 0.74, "HISS": 1.06, "TASK": -0.06, "r²SCAN": 0.08}, {"member": "1.2 Å into the amorphous HfO₂ from interface 2, amorphous In₃GaZn₂O₈ over amorphous HfO₂ (at Hf149, which was bonded to six O)", "note": "In HSE06 these two charges are never the lowest together. In charge −1 the atoms ended in different forms in HSE06 and r²SCAN, so part of their difference is one of structure. In HSE06's charge +1 the stack's own anions have bonded to each other (O183–O246), which takes two holes. A level that makes such a bond may be the stack's own, and the search reaches it beside only some defects.", "HSE06": 0.99, "HISS": 1.46, "TASK": 0.09, "r²SCAN": 0.22}, {"member": "0.7 Å into the amorphous HfO₂ from interface 2, amorphous In₃GaZn₂O₈ over amorphous HfO₂ (at Hf155, which was bonded to eight O)", "note": "In HSE06 these two charges are never the lowest together. In HSE06 these atoms have left their sites in the clean stack, by up to 2.3 Å: in charge +1, O189. The energies and levels of such a charge include that rearrangement. In charge 0 the atoms ended in different forms in HSE06 and r²SCAN, so part of their difference is one of structure. In HSE06's charge +1 the stack's own anions have bonded to each other (O186–O189), which takes two holes. A level that makes such a bond may be the stack's own, and the search reaches it beside only some defects.", "HSE06": 0.96, "HISS": 1.49, "TASK": -0.15, "r²SCAN": 0.27}], "agreement": {"margin": 0.05, "HISS against HSE06": {"on_each_member's_sign": {"agree": 4, "disagree": 0}, "on_each_pair's_order": {"agree": 5, "disagree": 0, "too_close_to_tell": 1}, "mean_difference": 0.457, "mean_absolute_difference_as_percent_of_the_mean_size": 48.0, "mean_absolute_difference_in_changes_between_members_as_percent_of_their_mean_size": 57.3}, "TASK against HSE06": {"on_each_member's_sign": {"agree": 2, "disagree": 2}, "on_each_pair's_order": {"agree": 4, "disagree": 1, "too_close_to_tell": 1}, "mean_difference": -0.945, "mean_absolute_difference_as_percent_of_the_mean_size": 99.2, "mean_absolute_difference_in_changes_between_members_as_percent_of_their_mean_size": 85.5}, "r²SCAN against HSE06": {"on_each_member's_sign": {"agree": 4, "disagree": 0}, "on_each_pair's_order": {"agree": 5, "disagree": 0, "too_close_to_tell": 1}, "mean_difference": -0.72, "mean_absolute_difference_as_percent_of_the_mean_size": 75.6, "mean_absolute_difference_in_changes_between_members_as_percent_of_their_mean_size": 34.2}}}, {"quantity": "the formation energy of charge +1, in eV, with atoms exchanged with their elements and the Fermi level at the valence edge of amorphous In₃GaZn₂O₈", "methods_and_checks": ["Plane-wave PAW DFT, with waves that fade out about a cutoff of 510 eV and end at 561, the one k-point (¼, ¼, ¼) and 0.01 eV of Gaussian smearing. The meta-GGA r²SCAN and the screened hybrid HSE06 each relaxed all the atoms, at a fixed lattice. Each cell is a periodic stack of 200 to 350 atoms or so, and a charge's images are corrected for in a model of layered dielectrics. Each charge has the lowest form that a search found near that site with the charge kept at the defect. Where a level lies outside the stack's gap, one of its charges is only metastable, and may lie several eV over a form that gives its carrier to the bands. A layer's band edges are calculated apart, in the same functional on a k-mesh, and lined up by the potential at its inner atoms. They are the bulk material's, and lack a thin layer's confinement, though a monolayer's are those of the lone sheet. A crystal's have r²SCAN's shift from spin–orbit coupling, which nothing else has, and a glass's lie in the tails of its bands. Against 10 measured levels of dangling bonds at Si and SiC under SiO₂, HSE06 was 0.58 eV off on average (28% of the gap). That failed our check, as it did no better between like cases than predicting no change. On Si its +1/0 levels were on average 0.31 eV too low (28%), and its 0/−1 levels 0.13 eV too high (12%). On SiC those of a C adatom over a second-layer C, which may not be the measured centre, were 2.01 eV too high (62%). Against 46 measured levels of main-group defects in bulk crystals, placed in the middle of such stacks' channels, HSE06 gave a value for 43, and was 0.13 eV off on average (7% of the gap). That missed our marks, but beat predicting no change between like cases. Against 24 measured levels of transition metals placed likewise, HSE06 was 0.18 eV off on average (13% of the gap). That passed our check. Against 9 measured levels in insulators, which are less surely assigned, HSE06 gave a value for 7, and was 0.54 eV off on average (8% of the insulator's calculated gap), mostly too low. That missed our marks, but beat predicting no change between like cases. Against 36 measured valence offsets at insulators, HSE06 was 0.73 eV off on average (36% of their size), mostly too low. That missed our marks, but beat predicting no change between like cases. HSE06's isotropic hyperfine couplings were a median of 22% from 9 measured ones. That missed our marks, but beat predicting no change between like cases."], "members": [{"member": "5.6 Å into the amorphous HfO₂ from interface 2, amorphous In₃GaZn₂O₈ over amorphous HfO₂ (at Hf153, which was bonded to six O)", "note": "In HSE06's charge +1 the stack's own anions have bonded to each other (O88–O202), which takes two holes. A level that makes such a bond may be the stack's own, and the search reaches it beside only some defects.", "HSE06": 6.16, "HISS": 6.02, "r²SCAN": 6.96}, {"member": "2.1 Å into the amorphous HfO₂ from interface 2, amorphous In₃GaZn₂O₈ over amorphous HfO₂ (at Hf145, which was bonded to seven O)", "note": "In HSE06's charge +1 the stack's own anions have bonded to each other (O67–O184), which takes two holes. A level that makes such a bond may be the stack's own, and the search reaches it beside only some defects.", "HSE06": 6.45, "HISS": 6.31, "r²SCAN": 7.28}, {"member": "1.2 Å into the amorphous HfO₂ from interface 2, amorphous In₃GaZn₂O₈ over amorphous HfO₂ (at Hf149, which was bonded to six O)", "note": "In charge −1 the atoms ended in different forms in HSE06 and r²SCAN, so part of their difference is one of structure. In HSE06's charge +1 the stack's own anions have bonded to each other (O183–O246), which takes two holes. A level that makes such a bond may be the stack's own, and the search reaches it beside only some defects.", "HSE06": 6.35, "HISS": 6.14, "r²SCAN": 7.22}, {"member": "0.7 Å into the amorphous HfO₂ from interface 2, amorphous In₃GaZn₂O₈ over amorphous HfO₂ (at Hf155, which was bonded to eight O)", "note": "In HSE06 these atoms have left their sites in the clean stack, by up to 2.3 Å: in charge +1, O189. The energies and levels of such a charge include that rearrangement. In charge 0 the atoms ended in different forms in HSE06 and r²SCAN, so part of their difference is one of structure. In HSE06's charge +1 the stack's own anions have bonded to each other (O186–O189), which takes two holes. A level that makes such a bond may be the stack's own, and the search reaches it beside only some defects.", "HSE06": 6.81, "HISS": 6.64, "r²SCAN": 7.62}], "agreement": {"margin": 0.05, "all methods": {"on_each_member's_sign": {"agree": 4, "disagree": 0}, "on_each_pair's_order": {"agree": 6, "disagree": 0}}, "HISS against HSE06": {"on_each_member's_sign": {"agree": 4, "disagree": 0}, "on_each_pair's_order": {"agree": 6, "disagree": 0}, "mean_difference": -0.165, "mean_absolute_difference_as_percent_of_the_mean_size": 2.6, "mean_absolute_difference_in_changes_between_members_as_percent_of_their_mean_size": 11.7}, "r²SCAN against HSE06": {"on_each_member's_sign": {"agree": 4, "disagree": 0}, "on_each_pair's_order": {"agree": 6, "disagree": 0}, "mean_difference": 0.828, "mean_absolute_difference_as_percent_of_the_mean_size": 12.8, "mean_absolute_difference_in_changes_between_members_as_percent_of_their_mean_size": 11.2}}}, {"quantity": "the formation energy of charge 0, in eV, with atoms exchanged with their elements", "methods_and_checks": ["Plane-wave PAW DFT, with waves that fade out about a cutoff of 510 eV and end at 561, the one k-point (¼, ¼, ¼) and 0.01 eV of Gaussian smearing. The meta-GGA r²SCAN and the screened hybrid HSE06 each relaxed all the atoms, at a fixed lattice. Each cell is a periodic stack of 200 to 350 atoms or so, and a charge's images are corrected for in a model of layered dielectrics. Each charge has the lowest form that a search found near that site with the charge kept at the defect. Where a level lies outside the stack's gap, one of its charges is only metastable, and may lie several eV over a form that gives its carrier to the bands. A layer's band edges are calculated apart, in the same functional on a k-mesh, and lined up by the potential at its inner atoms. They are the bulk material's, and lack a thin layer's confinement, though a monolayer's are those of the lone sheet. A crystal's have r²SCAN's shift from spin–orbit coupling, which nothing else has, and a glass's lie in the tails of its bands. Against 10 measured levels of dangling bonds at Si and SiC under SiO₂, HSE06 was 0.58 eV off on average (28% of the gap). That failed our check, as it did no better between like cases than predicting no change. On Si its +1/0 levels were on average 0.31 eV too low (28%), and its 0/−1 levels 0.13 eV too high (12%). On SiC those of a C adatom over a second-layer C, which may not be the measured centre, were 2.01 eV too high (62%). Against 46 measured levels of main-group defects in bulk crystals, placed in the middle of such stacks' channels, HSE06 gave a value for 43, and was 0.13 eV off on average (7% of the gap). That missed our marks, but beat predicting no change between like cases. Against 24 measured levels of transition metals placed likewise, HSE06 was 0.18 eV off on average (13% of the gap). That passed our check. Against 9 measured levels in insulators, which are less surely assigned, HSE06 gave a value for 7, and was 0.54 eV off on average (8% of the insulator's calculated gap), mostly too low. That missed our marks, but beat predicting no change between like cases. Against 36 measured valence offsets at insulators, HSE06 was 0.73 eV off on average (36% of their size), mostly too low. That missed our marks, but beat predicting no change between like cases. HSE06's isotropic hyperfine couplings were a median of 22% from 9 measured ones. That missed our marks, but beat predicting no change between like cases."], "members": [{"member": "5.6 Å into the amorphous HfO₂ from interface 2, amorphous In₃GaZn₂O₈ over amorphous HfO₂ (at Hf153, which was bonded to six O)", "note": "In HSE06's charge +1 the stack's own anions have bonded to each other (O88–O202), which takes two holes. A level that makes such a bond may be the stack's own, and the search reaches it beside only some defects.", "HSE06": 7.68, "HISS": 7.9, "r²SCAN": 7.42}, {"member": "2.1 Å into the amorphous HfO₂ from interface 2, amorphous In₃GaZn₂O₈ over amorphous HfO₂ (at Hf145, which was bonded to seven O)", "note": "In HSE06's charge +1 the stack's own anions have bonded to each other (O67–O184), which takes two holes. A level that makes such a bond may be the stack's own, and the search reaches it beside only some defects.", "HSE06": 8.15, "HISS": 8.58, "r²SCAN": 7.79}, {"member": "1.2 Å into the amorphous HfO₂ from interface 2, amorphous In₃GaZn₂O₈ over amorphous HfO₂ (at Hf149, which was bonded to six O)", "note": "In charge −1 the atoms ended in different forms in HSE06 and r²SCAN, so part of their difference is one of structure. In HSE06's charge +1 the stack's own anions have bonded to each other (O183–O246), which takes two holes. A level that makes such a bond may be the stack's own, and the search reaches it beside only some defects.", "HSE06": 7.92, "HISS": 8.22, "r²SCAN": 7.66}, {"member": "0.7 Å into the amorphous HfO₂ from interface 2, amorphous In₃GaZn₂O₈ over amorphous HfO₂ (at Hf155, which was bonded to eight O)", "note": "In HSE06 these atoms have left their sites in the clean stack, by up to 2.3 Å: in charge +1, O189. The energies and levels of such a charge include that rearrangement. In charge 0 the atoms ended in different forms in HSE06 and r²SCAN, so part of their difference is one of structure. In HSE06's charge +1 the stack's own anions have bonded to each other (O186–O189), which takes two holes. A level that makes such a bond may be the stack's own, and the search reaches it beside only some defects.", "HSE06": 8.02, "HISS": 8.24, "r²SCAN": 7.64}], "agreement": {"margin": 0.05, "all methods": {"on_each_member's_sign": {"agree": 4, "disagree": 0}, "on_each_pair's_order": {"agree": 5, "disagree": 0, "too_close_to_tell": 1}}, "HISS against HSE06": {"on_each_member's_sign": {"agree": 4, "disagree": 0}, "on_each_pair's_order": {"agree": 5, "disagree": 0, "too_close_to_tell": 1}, "mean_difference": 0.293, "mean_absolute_difference_as_percent_of_the_mean_size": 3.7, "mean_absolute_difference_in_changes_between_members_as_percent_of_their_mean_size": 47.0}, "r²SCAN against HSE06": {"on_each_member's_sign": {"agree": 4, "disagree": 0}, "on_each_pair's_order": {"agree": 5, "disagree": 0, "too_close_to_tell": 1}, "mean_difference": -0.315, "mean_absolute_difference_as_percent_of_the_mean_size": 4.0, "mean_absolute_difference_in_changes_between_members_as_percent_of_their_mean_size": 30.5}}}, {"quantity": "the formation energy of charge −1, in eV, with atoms exchanged with their elements and the Fermi level at the valence edge of amorphous In₃GaZn₂O₈", "methods_and_checks": ["Plane-wave PAW DFT, with waves that fade out about a cutoff of 510 eV and end at 561, the one k-point (¼, ¼, ¼) and 0.01 eV of Gaussian smearing. The meta-GGA r²SCAN and the screened hybrid HSE06 each relaxed all the atoms, at a fixed lattice. Each cell is a periodic stack of 200 to 350 atoms or so, and a charge's images are corrected for in a model of layered dielectrics. Each charge has the lowest form that a search found near that site with the charge kept at the defect. Where a level lies outside the stack's gap, one of its charges is only metastable, and may lie several eV over a form that gives its carrier to the bands. A layer's band edges are calculated apart, in the same functional on a k-mesh, and lined up by the potential at its inner atoms. They are the bulk material's, and lack a thin layer's confinement, though a monolayer's are those of the lone sheet. A crystal's have r²SCAN's shift from spin–orbit coupling, which nothing else has, and a glass's lie in the tails of its bands. Against 10 measured levels of dangling bonds at Si and SiC under SiO₂, HSE06 was 0.58 eV off on average (28% of the gap). That failed our check, as it did no better between like cases than predicting no change. On Si its +1/0 levels were on average 0.31 eV too low (28%), and its 0/−1 levels 0.13 eV too high (12%). On SiC those of a C adatom over a second-layer C, which may not be the measured centre, were 2.01 eV too high (62%). Against 46 measured levels of main-group defects in bulk crystals, placed in the middle of such stacks' channels, HSE06 gave a value for 43, and was 0.13 eV off on average (7% of the gap). That missed our marks, but beat predicting no change between like cases. Against 24 measured levels of transition metals placed likewise, HSE06 was 0.18 eV off on average (13% of the gap). That passed our check. Against 9 measured levels in insulators, which are less surely assigned, HSE06 gave a value for 7, and was 0.54 eV off on average (8% of the insulator's calculated gap), mostly too low. That missed our marks, but beat predicting no change between like cases. Against 36 measured valence offsets at insulators, HSE06 was 0.73 eV off on average (36% of their size), mostly too low. That missed our marks, but beat predicting no change between like cases. HSE06's isotropic hyperfine couplings were a median of 22% from 9 measured ones. That missed our marks, but beat predicting no change between like cases."], "members": [{"member": "5.6 Å into the amorphous HfO₂ from interface 2, amorphous In₃GaZn₂O₈ over amorphous HfO₂ (at Hf153, which was bonded to six O)", "note": "In HSE06's charge +1 the stack's own anions have bonded to each other (O88–O202), which takes two holes. A level that makes such a bond may be the stack's own, and the search reaches it beside only some defects.", "HSE06": 8.8, "HISS": 9.53, "r²SCAN": 7.77}, {"member": "2.1 Å into the amorphous HfO₂ from interface 2, amorphous In₃GaZn₂O₈ over amorphous HfO₂ (at Hf145, which was bonded to seven O)", "note": "In HSE06's charge +1 the stack's own anions have bonded to each other (O67–O184), which takes two holes. A level that makes such a bond may be the stack's own, and the search reaches it beside only some defects.", "HSE06": 8.89, "HISS": 9.64, "r²SCAN": 7.87}, {"member": "1.2 Å into the amorphous HfO₂ from interface 2, amorphous In₃GaZn₂O₈ over amorphous HfO₂ (at Hf149, which was bonded to six O)", "note": "In charge −1 the atoms ended in different forms in HSE06 and r²SCAN, so part of their difference is one of structure. In HSE06's charge +1 the stack's own anions have bonded to each other (O183–O246), which takes two holes. A level that makes such a bond may be the stack's own, and the search reaches it beside only some defects.", "HSE06": 8.91, "HISS": 9.68, "r²SCAN": 7.88}, {"member": "0.7 Å into the amorphous HfO₂ from interface 2, amorphous In₃GaZn₂O₈ over amorphous HfO₂ (at Hf155, which was bonded to eight O)", "note": "In HSE06 these atoms have left their sites in the clean stack, by up to 2.3 Å: in charge +1, O189. The energies and levels of such a charge include that rearrangement. In charge 0 the atoms ended in different forms in HSE06 and r²SCAN, so part of their difference is one of structure. In HSE06's charge +1 the stack's own anions have bonded to each other (O186–O189), which takes two holes. A level that makes such a bond may be the stack's own, and the search reaches it beside only some defects.", "HSE06": 8.98, "HISS": 9.73, "r²SCAN": 7.91}], "agreement": {"margin": 0.05, "all methods": {"on_each_member's_sign": {"agree": 4, "disagree": 0}, "on_each_pair's_order": {"agree": 3, "disagree": 0, "too_close_to_tell": 3}}, "HISS against HSE06": {"on_each_member's_sign": {"agree": 4, "disagree": 0}, "on_each_pair's_order": {"agree": 4, "disagree": 0, "too_close_to_tell": 2}, "mean_difference": 0.75, "mean_absolute_difference_as_percent_of_the_mean_size": 8.4, "mean_absolute_difference_in_changes_between_members_as_percent_of_their_mean_size": 21.4}, "r²SCAN against HSE06": {"on_each_member's_sign": {"agree": 4, "disagree": 0}, "on_each_pair's_order": {"agree": 3, "disagree": 0, "too_close_to_tell": 3}, "mean_difference": -1.04, "mean_absolute_difference_as_percent_of_the_mean_size": 11.7, "mean_absolute_difference_in_changes_between_members_as_percent_of_their_mean_size": 26.8}}}]}